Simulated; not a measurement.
{"step": "SiH3CH3* → SiH2CH3* + H*", "covered_by": "CO*, 4 in the cell, or 3.4 a nm²", "face": "CoSi(100)", "about": "Part of a network of reactions for the thermal atomic layer deposition of CoSi on itself. The slab was cut from the crystal at rev-vdW-DF2's lattice (a = 4.419 Å), and is 7.5 Å thick, with its lowest 50% of atoms held and Co and Si outermost. In rev-vdW-DF2 it had the lowest surface energy, by only 1 to 3%, of 29 endings of 6 low-index faces that aren't polar, each in its smallest cell, at chemical potentials midway between those of the film's equilibria with its two neighbouring solids. In rev-vdW-DF2's tests of this slab with Cl, CO and an adatom, a finer k-mesh than the energies' moved an energy of adsorption by up to 0.008 eV (0.5%), a wider cell (where the site was the same) by 0.005 eV (0.3%), and more held layers by 0.01 eV (0.7%), where the percentages are of those energies' mean size. The clean slab has no moment in rev-vdW-DF2, but r²SCAN+rVV10 has a magnetic state that is 20 meV an atom lower, which isn't used.", "method": "Plane-wave PAW DFT in our DFT code. rev-vdW-DF2 made the structures and vibrations, from starts that learned potentials proposed, and r²SCAN+rVV10, optB88-vdW and RPBE are single points on those structures. optB88-vdW is close kin to rev-vdW-DF2, so their agreement shows little. RPBE has no dispersion, so it binds large fragments too weakly, to the slab and to each other. A star marks what is adsorbed. Energies are electronic, with no zero-point energy unless they say so. PET-MAD ran with D3 dispersion. The slab is Co48Si48, with its lowest 48 atoms held, in a cell of 1.17 nm² by 25 Å, with a dipole correction. Its k-mesh is 2×2 shifted for structures and 3×3 for energies, which are extrapolated from a Gaussian smearing of 0.2 eV. Each energy had a search for lower electronic states. rev-vdW-DF2's also tested for a magnet, and the other methods have spin only where it found one. In a bond or a structure the slab's atoms are marked (s) and the layer's (l), and z is from the slab's highest atom under the layer alone. Atoms count as bonded within 1.22 times the sum of their covalent radii plus 0.1 Å, and hollows of different stacking aren't told apart. Wavenumbers are with the slab held still, so by the reduced mass the stretch of a bond to one of its atoms is too low, by up to about half where that atom is much the lighter. The layer is held still too, so the stretch of a heavy atom's bond to one of its light atoms can be several times too low. The layer's copies are spectators, and whatever the equation names is added to them. Every structure has that same count, which stay whole on the slab but are arranged anew, and its energy is taken against the layer alone, as its own search arranged it, which needn't be the lowest way. What is added can squeeze the spectators into the rest of a small cell, which can cost more than on a wide face at this coverage. Only a metal atom that is added, bare or in a complex, may bond to spectators, and not if one of its ligands is their like. Any other bond to one counts as another species, and so as another step. Whether such a layer would form, or last at a process's temperature, isn't tested here. Each reactant and product is at its lowest found, in a cell of its own with the whole layer. But SiH3CH3* was sought by landing the free molecule, so a lower form may lie behind a barrier. A path may pass through such a form, and the values still count from the given one.", "the_layer_alone_in_rev-vdW-DF2": {"copies_by_their_bonds": {"C to 1 Co": 4}}, "search": "The learned potential PET-MAD began 18 scans and 40 guesses with the bonds half made, tried tops in 80 further arrangements of the spectators, and refined the lowest. DFT tried 3 of its lowest paths, and a lower one may exist. Moves between sites, of the spectators too, are taken to be faster than the step.", "known_errors": ["Against 15 barriers of small molecules on Ru, Rh, Ir and NiAl, derived from measurements (three are those of functionals that match molecular beams, one of them RPBE), the mean absolute error was 0.41 eV (46% of the mean size) in rev-vdW-DF2, 0.50 (55%) in r²SCAN+rVV10, 0.35 (39%) in optB88-vdW and 0.16 (18%) in RPBE. On average rev-vdW-DF2 put the 7 from the gas 0.56 eV (77%) too low, the 5 splittings on the surface 0.29 eV (31%) too low and the 3 recombinations 0.28 eV (22%) too high. In rev-vdW-DF2, 29 differences between them of over 0.2 eV (0.87 on average) were 58% off, and 86% had the right sign. So rev-vdW-DF2 missed our pass mark (0.2 eV and 25%, with differences under 50% off and 85% right in sign). RPBE met it. Trends between faces are barely tested. No measured case had a halogen, a precursor or a large ligand, or was on Mo or a silicide.", "That check is of clean faces. Among spectators only two values were checked, water's binding among O on Ru and CO's barrier to burning among O on Rh (with 0.44 of a layer, against the measured 0.5), and the mean absolute error was 0.18 eV (20% of the mean size) in rev-vdW-DF2, 0.33 (37%) in r²SCAN+rVV10, 0.18 (21%) in optB88-vdW and 0.27 (30%) in RPBE. These are too few for a pass.", "A lower arrangement may exist. A fragment that is no step's reactant has seldom had such a start.", "Of 161 random states and tops on covered faces, a search twice as long from another seed found one lower by over 0.1 eV for 29 (18%), by 1.12 eV at most, and only a higher one for 25. It found one for 1 of the 2 that had none.", "In 14 random cases with no spin in the narrower cells, VASP's r²SCAN+rVV10 gave the saddles' heights over their two ends within 0.008 eV of this program's on average (1.0% of their mean size), and 0.04 eV at worst."], "outcome": "The top is a saddle that was converged on DFT's forces, with a negative curvature along its mode. DFT relaxations from its two sides gave the structures before and after it. Those could stop at 0.05 eV/Å, so either may be a shelf and no true minimum.", "top_above_the_reactants_eV": {"covered": {"rev-vdW-DF2": 0.21, "r²SCAN+rVV10": 0.25, "optB88-vdW": 0.24, "RPBE": 0.27, "range": "0.06 eV, 25% of their mean size (0.04 eV without RPBE)"}}, "top_above_the_free_molecule_eV": {"covered": {"rev-vdW-DF2": -1.2, "r²SCAN+rVV10": -1.44, "optB88-vdW": -1.09, "RPBE": -0.34, "range": "1.10 eV, 108% of their mean size (0.35 eV without RPBE)", "signs": "agree"}, "clean": {"rev-vdW-DF2": -1.01, "r²SCAN+rVV10": -1.25, "optB88-vdW": -0.88, "RPBE": -0.3}}, "top_above_the_products_eV": {"covered": {"rev-vdW-DF2": 0.4, "r²SCAN+rVV10": 0.42, "optB88-vdW": 0.35, "RPBE": 0.37, "range": "0.07 eV, 18% of their mean size (0.07 eV without RPBE)"}, "clean": {"rev-vdW-DF2": 0.48, "r²SCAN+rVV10": 0.54, "optB88-vdW": 0.41, "RPBE": 0.39}}, "reaction_energy_eV": {"covered": {"rev-vdW-DF2": -0.19, "r²SCAN+rVV10": -0.17, "optB88-vdW": -0.11, "RPBE": -0.1, "range": "0.09 eV, 63% of their mean size (0.08 eV without RPBE)", "signs": "agree"}}, "rise_of_the_top_from_the_clean_face_eV": {"rev-vdW-DF2": -0.19, "r²SCAN+rVV10": -0.19, "optB88-vdW": -0.21, "RPBE": -0.05, "range": "0.16 eV, 100% of their mean size (0.02 eV without RPBE)", "signs": "agree"}, "entrance": "PET-MAD pressed the molecule through the layer onto the slab and lifted it off in several ways, and DFT relaxed only the highest point of the lowest one or two, with the height of its centre held and springs that keep its bonds from stretching far, which can raise it. A point whose layer then moved by over 0.8 Å is passed over, so the easiest way in may be lower. It lay 3.9 Å from the slab, and at -0.16 eV against the free molecule in rev-vdW-DF2. So no clear barrier over the gas was seen, but the potential may hide one further in. The layer moved by up to 0.3 Å in that relaxation, so a point further in may lie higher.", "rates": {"about": "By transition-state theory, at kT/h over the highest in free energy of the top and the two sides, with no tunnelling, diffusion or count of equivalent paths. Where two fragments meet, a constant is per site, and is to be multiplied by both coverages. The adsorbate's atoms vibrate harmonically on a rigid slab, with imaginary modes and those under 50 cm⁻¹ raised to that, which understates the entropy of what is loosely bound. They leave out the layer's own vibrations and the entropy of its arrangements.", "°C": [200, 300, 400], "forward": {"rev-vdW-DF2_zero_point_change_to_the_top_eV": -0.07, "rev-vdW-DF2_prefactor_over_the_top_at_300_°C_per_s": "1.0e+13", "log10_rate_constant_per_s": {"rev-vdW-DF2": [11.4, 11.8, 12.0], "r²SCAN+rVV10": [11.0, 11.4, 11.7], "optB88-vdW": [11.1, 11.5, 11.8], "RPBE": [10.8, 11.3, 11.6], "range": [0.6, 0.5, 0.4], "range_without_RPBE": [0.4, 0.4, 0.3]}}, "backward": {"rev-vdW-DF2_zero_point_change_to_the_top_eV": -0.03, "rev-vdW-DF2_prefactor_over_the_top_at_300_°C_per_s": "9.8e+12", "log10_rate_constant_per_s": {"rev-vdW-DF2": [9.0, 9.7, 10.3], "r²SCAN+rVV10": [8.7, 9.5, 10.1], "optB88-vdW": [9.5, 10.2, 10.6], "RPBE": [9.3, 10.0, 10.5], "range": [0.8, 0.7, 0.5], "range_without_RPBE": [0.8, 0.7, 0.5]}}, "from_the_gas": {"about": "Of an ideal gas that is trapped at every collision, and then either leaves or takes this step, on 15 sites a nm². It assumes a free way to where the path begins, which may be a ready hole in the layer, so the real chance may be orders of magnitude lower.", "collisions_per_site_and_s_at_10_Pa": [12000.0, 11000.0, 10000.0], "log10_chance_per_collision_if_the_way_in_is_free": {"rev-vdW-DF2": [0.0, 0.0, 0.0], "r²SCAN+rVV10": [0.0, 0.0, 0.0], "optB88-vdW": [0.0, 0.0, 0.0], "RPBE": [-0.3, -0.6, -0.9], "range": [0.3, 0.6, 0.9], "range_without_RPBE": [0.0, 0.0, 0.0]}}}, "in_rev-vdW-DF2": {"apart": {"SiH3CH3*": "Si to 1 Co and 1 Si; H to 1 Co; H to 1 Si", "SiH2CH3*": "Si to 2 Co and 2 Si; H to 1 Co", "H*": "H to 1 Co and 1 Si"}, "along_the_path": {"before": {"eV_against_the_top_on_the_structures_mesh": -0.14, "parting_Si5–H7_Å": 1.81, "bonded": "Si to 1 Co and 1 Si; H to 1 Si; H to 1 Co"}, "top": {"eV_against_the_top_on_the_structures_mesh": 0.0, "parting_Si5–H7_Å": 2.53, "bonded": "Si to 1 Co and 1 Si; H to 1 Si; H to 1 Co"}, "after": {"eV_against_the_top_on_the_structures_mesh": -0.01, "parting_Si5–H7_Å": 2.7, "bonded": "Si to 1 Co and 1 Si; H to 1 Si; H to 2 Co"}}, "at_the_top": {"bonds_to_the_slab_Å": {"Si5–Co(s)": [2.22], "Si5–Si(s)": [2.56], "H6–Si(s)": [1.74], "H7–Co(s)": [1.55]}, "own_bonds_Å": {"C1–H2": 1.1, "C1–H3": 1.1, "C1–H4": 1.1, "C1–Si5": 1.88, "Si5–H6": 1.66, "Si5–H8": 1.5}, "bader_charge_e": -0.16, "bader_charges_e": {"C1": -0.72, "H2": 0.04, "H3": 0.03, "H4": 0.02, "Si5": 1.97, "H6": -0.7, "H7": -0.19, "H8": -0.62}, "work_function_eV": {"the_layer_alone": 5.53, "with_it": 5.21}, "wavenumbers_cm-1": "332i 73 117 156 174 222 290 381 482 631 686 704 796 858 1182 1229 1393 1398 1443 1683 2118 2939 3013 3032", "to_the_nearest_spectators_Å": ["H6–C(l) 2.73", "H8–O(l) 2.93", "H3–O(l) 3.07"], "structure_Å": "C1 0.00 0.00 3.10; H2 -0.66 0.13 3.97; H3 1.01 -0.25 3.46; H4 0.06 0.95 2.56; Si5 -0.60 -1.38 1.98; H6 -2.17 -0.91 1.71; H7 1.55 -1.49 0.67; H8 -1.02 -2.57 2.79; Si(s) -2.04 -0.61 0.00; Co(s) 0.20 -1.64 -0.06; C(l) -2.97 1.70 1.73; O(l) -3.02 -4.72 2.92; O(l) 3.34 1.67 2.90"}}, "run_times": ["a search for a fragment's layers with the learned potential PET-MAD (132 atoms): 5,881 s on 16 vCPUs (AMD EPYC).", "anneals by molecular dynamics, and relaxations with a learned potential, and not DFT (104 atoms): 109 s on one shared H100.", "relaxations with a learned potential, and not DFT (104 atoms): 1 s on one shared H100.", "rev-vdW-DF2 relaxation of a slab in our DFT code, 4 runs (104 atoms): 105 to 282 s each on 16 vCPUs (AMD EPYC).", "rev-vdW-DF2 single point on a slab in our DFT code, with a search for lower electronic states, 3 runs (104 to 112 atoms): 33 to 728 s each on 16 vCPUs (AMD EPYC, Intel Xeon).", "a search for a fragment's poses with the learned potential PET-MAD (104 atoms): 585 s on 16 vCPUs (AMD EPYC).", "a search for a step's saddles with the learned potential PET-MAD, 2 runs (104 to 112 atoms): 1,176 to 2,281 s each on 16 vCPUs (AMD EPYC, Intel Xeon).", "a search for a fragment's poses among spectators with the learned potential PET-MAD (112 atoms): 906 s on 16 vCPUs (AMD EPYC).", "rev-vdW-DF2 search for a saddle and its ends in our DFT code, with the learned potential PET-MAD choosing the steps (112 atoms): 678 s on 16 vCPUs (AMD EPYC).", "r²SCAN+rVV10 single point on a slab in our DFT code, with a search for lower electronic states, 2 runs (104 to 112 atoms): 232 to 282 s each on 16 vCPUs (AMD EPYC, Intel Xeon).", "optB88-vdW single point on a slab in our DFT code, with a search for lower electronic states, 2 runs (104 to 112 atoms): 113 to 116 s each on 16 vCPUs (AMD EPYC, Intel Xeon).", "RPBE single point on a slab in our DFT code, with a search for lower electronic states, 2 runs (104 to 112 atoms): 69 to 71 s each on 16 vCPUs (AMD EPYC, Intel Xeon).", "rev-vdW-DF2 force constants of an adsorbate by finite differences in our DFT code, 2 runs (112 atoms): 620 to 853 s each on 16 vCPUs (Intel Xeon)."]}